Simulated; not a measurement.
{"formula": "La2WO6", "space_group": "P2_12_12_1", "property": "lattice thermal conductivity", "of": {"temperature_K": 300}, "method": {"name": "the phonons' Boltzmann equation with three-phonon, four-phonon and isotope scattering, and wave-like tunnelling between branches, on forces from r²SCAN", "program": "The DFT code, phono3py 4.13 and FourPhonon 1.3, with our own scripts for the force constants", "known_error": "In our test of r²SCAN near 300 K on 44 crystals that are bonded in three dimensions, it lay typically 13% above single crystals' measured values and 50% above polycrystals', and one in ten was off by a factor of 2."}, "notes": ["The crystal is taken as perfectly ordered, and any mixing of its elements on one kind of site, as in a solid solution, would usually lower the conductivity, and greatly if their masses differ widely.", "The conductivity is a mean over directions, for the perfect lattice as it is at 0 K, whether or not that survives to this temperature.", "The force constants were fitted to the forces in 70 randomly displaced supercells, with Born charges found by perturbation theory with r²SCAN.", "The strongest bonds set the cubic forces' share, which says little of a loosely held atom.", "The carriers' medians are weighted by the heat that each mode carries, and that of the free path needn't be the product of the other two. These medians follow whichever modes still carry the heat, so more scattering can raise them.", "Branches are counted from the lowest at each wavevector.", "The phonons' mesh has 175 wavevectors, and a listed mode's share of the heat is that of all its equivalent wavevectors together. The modes nearest Γ also stand for the longer waves that the mesh misses, so their shares, and those of the lowest frequencies, depend on the mesh.", "Tunnelling between branches is in the conductivity, and is left out of the shares of the heat and of the medians.", "An element's sites are numbered in the order in which the structure lists them.", "Wavevectors q are in the reciprocal axes of the conventional cell.", "The values leave out spin–orbit coupling.", "The remaining notes are on the crystal's structure and ground state.", "A crystal with this formula and space group has been made, but this one began from another, predicted structure, and needn't have the same arrangement of atoms.", "In a wide-gap oxide of Ti, V, Nb, Ta, Mo or W, the gap in r²SCAN is typically 0 to 15% below the measured edge of absorption, by our tests."], "structure": {"cell": {"a": 5.473, "b": 9.418, "c": 10.378}, "sites": [["La", "4a", 0.0276, 0.1051, 0.4583], ["La", "4a", 0.0241, 0.2202, 0.8657], ["W", "4a", 0.0413, 0.4963, 0.3555], ["O", "4a", 0.0647, 0.8527, 0.0211], ["O", "4a", 0.1727, 0.9513, 0.2771], ["O", "4a", 0.1803, 0.6343, 0.2455], ["O", "4a", 0.2041, 0.6359, 0.8245], ["O", "4a", 0.2151, 0.1099, 0.0606], ["O", "4a", 0.2526, 0.5884, 0.4897]], "relaxed_in": "r²SCAN", "starting_structure": "a calculated one from the Alexandria database"}, "values": {"conductivity_W_per_m_K": 2.3, "conductivity_by_axis_W_per_m_K": {"a": 2.3, "b": 2.3, "c": 2.4}, "isotopically_pure_conductivity_W_per_m_K": 2.3, "conductivity_in_100_nm_grains_W_per_m_K": 1.7, "conductivity_by_axis_within_one_100_nm_grain_W_per_m_K": {"a": 1.7, "b": 1.7, "c": 1.7}, "frequency_below_which_heat_is_carried_in_100_nm_grains_cm-1": {"50%": 45, "90%": 144}, "percent_of_heat_by_the_lowest_three_branches_in_100_nm_grains": 63, "lattice_thermal_diffusivity_mm2_per_s": 1.1, "isochoric_heat_capacity_MJ_per_m3_K": 2.21, "heat_carriers": {"median_free_path_nm": 36, "median_speed_km_per_s": 2.3, "median_lifetime_ps": 14, "percent_of_heat_capacity_that_carries_half_the_heat": 0.47}, "frequency_below_which_heat_is_carried_cm-1": {"50%": 41, "90%": 102}, "percent_of_heat_by_frequency_cm-1": {"0 to 25": 16, "25 to 50": 51, "50 to 75": 18, "75 to 100": 4, "100 to 125": 3, "125 to 150": 1, "150 to 175": 1, "175 to 200": 1, "200 to 225": 0, "over 225": 5}, "percent_of_heat_by_branch": {"1": 27, "2": 26, "3": 20, "4": 5, "5": 3, "6": 2, "7 to 108": 17}, "modes_that_carry_the_most_heat": [{"branch": 3, "at": "q = (0, 0, 1/5)", "equivalent_wavevectors": 2, "frequency_cm-1": 32, "speed_km_per_s": 4.8, "lifetime_ps": 26, "percent_of_heat": 4.1}, {"branch": 3, "at": "q = (0, 1/5, 0)", "equivalent_wavevectors": 2, "frequency_cm-1": 35, "speed_km_per_s": 4.7, "lifetime_ps": 22, "percent_of_heat": 3.9}, {"branch": 3, "at": "q = (1/7, 0, 0)", "equivalent_wavevectors": 2, "frequency_cm-1": 45, "speed_km_per_s": 4.7, "lifetime_ps": 16, "percent_of_heat": 3.7}, {"branch": 1, "at": "q = (1/7, 1/5, 1/5)", "equivalent_wavevectors": 8, "frequency_cm-1": 30, "speed_km_per_s": 2.1, "lifetime_ps": 28, "percent_of_heat": 3.2}, {"branch": 3, "at": "q = (0, 1/5, 1/5)", "equivalent_wavevectors": 4, "frequency_cm-1": 45, "speed_km_per_s": 4.3, "lifetime_ps": 13, "percent_of_heat": 3.2}, {"branch": 2, "at": "q = (1/7, 1/5, 1/5)", "equivalent_wavevectors": 8, "frequency_cm-1": 33, "speed_km_per_s": 2.4, "lifetime_ps": 17, "percent_of_heat": 2.7}, {"branch": 1, "at": "q = (1/7, 0, 1/5)", "equivalent_wavevectors": 4, "frequency_cm-1": 26, "speed_km_per_s": 2.2, "lifetime_ps": 35, "percent_of_heat": 2.7}, {"branch": 1, "at": "q = (0, 0, 1/5)", "equivalent_wavevectors": 2, "frequency_cm-1": 15, "speed_km_per_s": 2.5, "lifetime_ps": 61, "percent_of_heat": 2.5}], "heat_capacity_weighted_anharmonic_linewidth_percent_of_frequency": 2.7, "cubic_forces_at_classical_thermal_displacements_percent_of_harmonic": 15, "four_phonon_percent_of_heat_carrying_phonons_scattering": 6, "tunnelling_percent_of_conductivity": 16}, "ground_state": {"method": "r²SCAN", "program": "dft", "energy_above_hull_meV_per_atom": 0, "magnetic_order": "none"}, "notes_on_the_results": {"notes": ["The conductivity would be 5% higher without four-phonon scattering, and unchanged in the relaxation-time approximation.", "Our own correction for the longest sound waves, which phono3py's mesh samples poorly, gives 16% of the conductivity.", "The grains' walls are taken to scatter every phonon. The conductivity in grains includes 0.38 W/(m K) of tunnelling, which was calculated again with the walls' scattering added to the modes' widths. The values by axis within one grain include tunnelling.", "Tunnelling isn't calculated again for the mean values without four-phonon scattering and with one isotope of each element, but is held at 0.38 W/(m K).", "By the fitted force constants, the lowest optical mode at Γ is 55 cm⁻¹, moving the atoms mostly along c, with 43% of its kinetic energy on La (32% on La1 and 11% on La2), 38% on W and 19% on O; and the lowest mode of the waves that double the cell, at q = (0, 0, 1/2), is 38 cm⁻¹, with 53% of its kinetic energy on La (28% on La1 and 25% on La2), 32% on W and 14% on O. Under 40 cm⁻¹ the fit can be off by tens of cm⁻¹, and can hide a weak instability. A mode can be low because its atoms are heavy, so these shares needn't show which atom is held most loosely.", "A separate calculation of its harmonic spectrum, by frozen waves, found no imaginary mode at its own wavevectors."]}, "run_times": {"this_property": ["Drawing of randomly displaced supercells: 5 s on 4 vCPUs (Intel Xeon).", "r²SCAN single point, 74 runs: from 8 s (108 atoms, 2 k-points) to 2.4 min (180 atoms, 4 k-points) on 16 vCPUs, summing to 50 min.", "r²SCAN DFPT permittivity and Born charges with their ground state (36 atoms, 24 k-points, further k-points of its own for the field's response): 52 s on 16 vCPUs (Intel Xeon).", "phono3py and FourPhonon, phonon Boltzmann transport with three-phonon scattering and randomly sampled four-phonon processes, after a fit of force constants to given forces (36 atoms, 175 three-phonon q-points): 12 min on 16 vCPUs (AMD EPYC).", "Together these used 17 vCPU-hours."]}}